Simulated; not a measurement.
{"formula": "AmI3", "space_group": "R-3", "property": "magnetic ground state among collinear orders", "method": {"name": "r²SCAN+rVV10", "program": "dft", "known_error": "On compounds of Ce, Yb and the actinides in our tests, it told rightly whether a magnet has a net moment or is an antiferromagnet in 29 of 41, and gave moments to 30 of 43 that have no magnetic order."}, "notes": ["The moments are spins alone, and a site's is that within a sphere whose radius is about 0.4 of its atom's shortest bond.", "The values with spin–orbit coupling rest on a further run, with no atom moved and the spins started along c. All the others leave it out.", "The polarisation is averaged over about 0.1 eV.", "Nearly all the compounds of Am from which the hull is built are copies of like elements' compounds, so a missing competing phase is likelier than usual.", "A partly filled 5f shell has several states in r²SCAN, and a calculation can end in one that is up to 0.1 eV per atom above the lowest, with another gap and another ranking of the magnetic orders. In our tests against measurement, r²SCAN bound trivalent americium too weakly, by about 0.8 eV for each Am atom, and tetravalent by 0.4. So it can make americium divalent where it really isn't.", "The moments on americium are the spins alone, without the orbital moment. In trivalent americium, the usual kind, the orbital moment cancels the spin, so americium may really have no moment.", "r²SCAN+rVV10 can give a metal moments that are too large, or that the real one lacks, and can choose the wrong order."], "caution": "Some of these results are doubtful; see the notes after them.", "structure": {"cell": {"a": 7.569, "c": 21.19}, "sites": [["Am", "6c", 0, 0, 0.166], ["I", "18f", 0.0017, 0.3467, 0.413]], "relaxed_in": "r²SCAN+rVV10", "starting_structure": "a guess, made by putting other elements into another crystal's structure, with its cell estimated from like compounds, by learned potentials and a fit to DFT's volumes"}, "values": {"magnetic_order": "ferromagnetic", "kind_of_order_is_decided_in_this_method": true, "net_moment_μB_per_formula_unit": 6.0, "magnetisation_T": 0.4, "site_moments_μB": {"Am": 6.12, "I": -0.11}, "spin_polarisation_at_fermi_level_percent": 100, "whole_band_gap_of_the_insulating_spin_eV": 4.08, "with_spin_orbit": {"sizes_of_spin_moments_μB": {"Am": 5.92}, "net_spin_moment_μB_per_formula_unit": 5.9}, "without_it_on_the_same_k_points": {"sizes_of_spin_moments_μB": {"Am": 6.12}, "net_spin_moment_μB_per_formula_unit": 6.0}, "list_of_orders": [{"order": "parallel spins", "energy_meV_per_magnetic_atom": 0}, {"order": "spins opposed in none of the Am–Am pairs at 4.37 Å and all at 7.04 Å", "energy_meV_per_magnetic_atom": 8.5}, {"order": "spins opposed in 1/3 of the Am–Am pairs at 4.37 Å and none at 7.04 Å", "energy_meV_per_magnetic_atom": 29}, {"order": "spins opposed in 1/3 of the Am–Am pairs at 4.37 Å and all at 7.04 Å", "energy_meV_per_magnetic_atom": 29}, {"order": "spins opposed in all of the Am–Am pairs at 4.37 Å and all at 7.04 Å", "energy_meV_per_magnetic_atom": 75}]}, "ground_state": {"method": "r²SCAN+rVV10", "program": "dft", "energy_above_hull_meV_per_atom": 25}, "notes_on_the_results": {"notes": ["By their coarse meshes of k-points, the list's energies can be several meV off.", "The crystal lies 25 meV per atom above another structure of this formula, one built by analogy with a form of PuI₃, in space group Cmcm.", "This is the lowest state found from 12 collinear starts. The list's distances and energies, per Am, are from rougher runs with fewer k-points, on the structure relaxed from parallel spins. With the two compared states relaxed and with the full k-points, the best other state lies 7.3 meV per Am higher. The list leaves out further states, from +75 up.", "It is a half-metal, with its gap in the minority spin. r²SCAN puts the filled 5f levels of americium too high and the empty ones too low, which can close a gap, and then makes its magnetic order and spin polarisation unreliable. Such salts are usually insulators, so the real crystal may well have a gap.", "Spin–orbit coupling takes the ground state's density of states at the Fermi level from 0.61 to 1.22 per eV per atom. So large a change may come from a sharp peak, and is then unreliable."]}}